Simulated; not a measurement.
{"material": "ScRu on Ga₂AsSb(001)", "family": "metallic compounds on III–V and II–VI semiconductors", "design": {"semiconductor": "Ga2AsSb", "face": "(001)", "contact": "ScRu"}, "name": "ScRu on Ga₂AsSb(001)", "semiconductor": "Ga2AsSb", "semiconductor_face": "(001)", "contact": "ScRu", "contact_structure": "relaxed from COD 1523180", "contact_space_group": "Pm-3m", "spin": "none, so any magnetic order is left out", "terminating_element": null, "segregated_element": null, "method": "Periodic cells of alternating semiconductor and contact, each with two interfaces and its own orientation of the contact, which takes the strain. The learned potential PET-MAD chose each cell's endings and arrangement. Our DFT code then relaxed all but the semiconductor's middle in r²SCAN (PAW, 480 eV). A barrier joins r²SCAN's Fermi level to the bulk's HSE06 band edges through the electrostatic potential in that middle, with spin–orbit coupling in the valence edge. It and the interface energy are means of the cell's two interfaces. The interface energy is against the bulk semiconductor and the strained contact, whose strain energy is the learned potential's, at the chemical potentials given, which are in the middle of any range that is left free, and against the pure element for any added atoms. That with no reservoir has each cell at the potentials that favour it least, of those that the two crystals allow with the difference between the two mixed elements held as given. A relaxation has settled once its forces are under 0.12 eV/Å and the next step promises under 0.03 eV, or once they are under 0.35 eV/Å and two steps have gained under 0.03 eV.", "check_against_measurements": {"summary": "This method failed its comparison with measurements on such contacts. Against 47 published barriers of cleanly laid contacts on III–V crystals, nearly all pure metals and two on an antimony-covered face, it was 0.30 eV off (root mean square), and 0.19 eV too low on average. The difference between two contacts on one crystal was 0.22 eV off, which is worse than the 0.17 eV of predicting none, though the difference between two semiconductors under one metal did beat that. These compounds, the ordered alloys and interface energies are unchecked. So these values are this method's, and aren't known to be a real contact's.", "properties": {}}, "notes": ["arsenic's chemical potential is against its layers as r²SCAN relaxed them, which lie much further apart than in grey arsenic", "every interface is clean and at 0 K; the search lets the outer 3 to 4 Å of each crystal mix, which for a reactive metal can take up most or all of the contact, as that may be only 11 Å thick", "the search is short and can miss the lowest arrangement, and the barriers have no image lowering or band bending", "the k-mesh is shifted to leave out the zone's centre, so states at a band's very edge aren't sampled; a negative barrier means that the Fermi level lies in the band, and its size is rough", "VASP supplied the band edges' small steps from the k-mesh to the true extrema, and the spin–orbit shift", "the two mixed elements' chemical potentials differ as the energies of formation of GaAs and GaSb do, or as nearly as the contact allows", "Ga₂AsSb is an ordered crystal, which stands for the alloy with equal parts", "a parent compound's calculated gap is 0.2 to 0.4 eV too narrow, so this crystal's is probably narrower than the real alloy's"], "caution": "Some of these results are doubtful; see the notes after them.", "electron_barrier_eV": -0.09, "hole_barrier_eV": 0.5, "hse06_band_gap_eV": 0.41, "interface_energy_J_per_m2": -0.41, "interface_energy_with_no_reservoir_J_per_m2": 0.22, "values_are": "means over the cells", "cells_without_a_result": 0, "barrier_standard_error_eV": 0.12, "barrier_standard_error_is": "from the difference between a cell's two interfaces", "chemical_potentials_against_the_elements_eV": {"Ga": -0.2, "As": -0.63, "Sb": -0.2, "Sc": -0.58, "Ru": -0.58}, "cells": [{"contact_face": "(100)", "contact_strains_percent": [-2.5, -2.5], "area_angstrom2": 87.2, "formula": "As25Ga40Ru36Sb20Sc49", "electron_barrier_eV": -0.12, "hole_barrier_eV": 0.53, "interface_energy_J_per_m2": -0.5, "k_mesh": [4, 4, 1], "largest_force_eV_per_angstrom": 0.052, "relaxation_settled": true, "thickest_mixed_layer_angstrom": 0.9, "contact_atoms": 85, "contact_atoms_over_3.6_angstrom_from_the_semiconductors": 56, "structure_from_the_learned_potential": {"lattice_angstrom": [[4.176, 8.351, 0.0], [-8.351, 4.176, 0.0], [1.512, -1.863, 40.948]], "species": ["Sc", "Sc", "Sc", "Sc", "Sc", "Sc", "Sc", "Sc", "Sc", "Ru", "Ru", "Ru", "Ru", "Ru", "Ru", "Ru", "Ru", "Ru", "Sc", "Sc", "Sc", "Sc", "Sc", "Sc", "Sc", "Sc", "Sc", "As", "As", "As", "As", "As", "Sc", "Sc", "Ga", "Ga", "Ga", "Ga", "Ga", "Sb", "Sb", "Sb", "Sb", "Sb", "Ga", "Ga", "Ga", "Ga", "Ga", "As", "As", "As", "As", "As", "Ga", "Ga", "Ga", "Ga", "Ga", "Sb", "Sb", "Sb", "Sb", "Sb", "Ga", "Ga", "Ga", "Ga", "Ga", "As", "As", "As", "As", "As", "Ga", "Ga", "Ga", "Ga", "Ga", "Sb", "Sb", "Sb", "Sb", "Sb", "Ga", "Ga", "Ga", "Ga", "Ga", "As", "As", "As", "As", "As", "Ga", "Ga", "Ga", "Ga", "Ga", "Sb", "Sb", "Sb", "Sb", "Sb", "Ga", "Ga", "Ga", "Ga", "Ga", "Sc", "Sc", "As", "As", "As", "As", "As", "Sc", "Sc", "Sc", "Sc", "Sc", "Sc", "Sc", "Sc", "Sc", "Ru", "Ru", "Ru", "Ru", "Ru", "Ru", "Ru", "Ru", "Ru", "Sc", "Sc", "Sc", "Sc", "Sc", "Sc", "Sc", "Sc", "Sc", "Ru", "Ru", "Ru", "Ru", "Ru", "Ru", "Ru", "Ru", "Ru", "Sc", "Sc", "Sc", "Sc", "Sc", "Sc", "Sc", "Sc", "Sc", "Ru", "Ru", "Ru", "Ru", "Ru", "Ru", "Ru", "Ru", "Ru"], "cartesian_positions_angstrom": [[-1.905, 7.25, -18.71], [-4.693, 8.664, -18.675], [-0.486, 10.043, -18.668], [-6.092, 5.888, -18.646], [-3.29, 11.463, -18.65], [0.871, 5.867, -18.616], [2.287, 8.65, -18.614], [-3.296, 4.477, -18.604], [-0.528, 3.085, -18.568], [-2.602, 9.404, -17.074], [-5.393, 3.78, -16.988], [1.536, 3.826, -16.966], [2.997, 6.56, -16.955], [0.222, 7.944, -16.956], [-4.042, 6.573, -16.953], [-1.225, 5.138, -16.909], [0.182, 1.015, -16.885], [-2.586, 2.38, -16.882], [-1.935, 7.309, -15.67], [-0.524, 10.001, -15.51], [-4.665, 8.761, -15.503], [-6.13, 5.982, -15.461], [2.324, 8.51, -15.404], [-3.165, 11.526, -15.384], [-3.426, 4.442, -15.356], [0.87, 5.841, -15.349], [-0.562, 3.082, -15.262], [-1.429, 5.559, -13.789], [-2.688, 2.014, -13.735], [-2.528, 9.126, -13.662], [-6.395, 8.022, -13.45], [-5.637, 4.394, -13.277], [-3.87, 6.769, -13.051], [-0.194, 8.007, -12.784], [2.16, 6.31, -12.557], [-2.04, 10.786, -11.852], [-6.404, 6.202, -11.767], [-2.147, 2.908, -11.529], [-1.924, 5.328, -11.34], [-4.306, 10.511, -10.514], [0.284, 6.276, -10.303], [-0.024, 10.332, -10.21], [-0.078, 2.031, -10.189], [-4.175, 6.31, -10.178], [-4.154, 8.49, -8.73], [-4.24, 12.434, -8.681], [0.11, 4.158, -8.663], [-4.237, 4.133, -8.65], [0.0, 8.27, -8.577], [-6.315, 4.158, -7.294], [2.151, 4.196, -7.275], [2.088, 8.351, -7.246], [-2.069, 4.194, -7.345], [-2.111, 8.37, -7.293], [-2.087, 10.447, -5.896], [-6.261, 6.262, -5.91], [2.09, 6.266, -5.882], [-2.083, 2.126, -5.909], [-2.099, 6.26, -5.918], [-4.176, 2.088, -4.326], [-4.176, 6.264, -4.326], [-4.176, 10.439, -4.326], [0.0, 2.088, -4.326], [0.0, 6.264, -4.326], [-4.176, 4.176, -2.748], [-4.176, 8.351, -2.748], [0.0, 0.0, -2.748], [0.0, 4.176, -2.748], [0.0, 8.351, -2.748], [-6.264, 4.176, -1.374], [2.088, 4.176, -1.374], [2.088, 8.351, -1.374], [-2.088, 4.176, -1.374], [-2.088, 8.351, -1.374], [-2.088, 10.439, 0.0], [-6.264, 6.264, 0.0], [2.088, 6.264, 0.0], [-2.088, 2.088, 0.0], [-2.088, 6.264, 0.0], [-4.176, 2.088, 1.579], [-4.176, 6.264, 1.579], [-4.176, 10.439, 1.579], [0.0, 2.088, 1.579], [0.0, 6.264, 1.579], [-4.176, 4.176, 3.158], [-4.176, 8.351, 3.158], [0.0, 0.0, 3.158], [0.0, 4.176, 3.158], [0.0, 8.351, 3.158], [-6.264, 4.176, 4.531], [2.088, 4.176, 4.531], [2.088, 8.351, 4.531], [-2.088, 4.176, 4.531], [-2.088, 8.351, 4.531], [-1.938, 10.423, 5.903], [-6.3, 6.273, 5.857], [2.023, 6.29, 5.892], [-2.076, 2.052, 5.906], [-1.979, 6.279, 5.944], [-4.142, 10.532, 7.31], [-4.184, 6.174, 7.398], [-0.014, 2.157, 7.513], [0.083, 10.159, 7.61], [0.042, 6.401, 7.774], [-4.893, 8.433, 8.552], [-4.246, 3.976, 8.993], [-8.182, 4.181, 9.021], [-0.683, 4.185, 9.144], [-0.078, 8.435, 9.848], [1.902, 5.78, 10.133], [-5.247, 6.39, 10.26], [-6.248, 3.788, 10.497], [2.541, 8.474, 10.612], [-2.631, 4.748, 10.737], [-4.016, 8.789, 11.038], [0.688, 3.382, 11.053], [-1.765, 9.656, 12.479], [-1.8, 2.489, 12.518], [-0.425, 5.351, 12.688], [-4.599, 11.02, 12.689], [0.892, 8.132, 12.671], [-7.307, 5.336, 12.684], [-4.518, 3.999, 12.686], [-3.105, 6.798, 12.71], [-5.897, 8.208, 12.921], [-3.864, 1.909, 14.112], [0.276, 3.279, 14.171], [-1.11, 7.492, 14.183], [-2.45, 4.668, 14.206], [-1.089, 0.527, 14.209], [-5.226, 6.063, 14.194], [-6.649, 3.294, 14.201], [1.685, 6.116, 14.204], [-3.804, 8.914, 14.228], [-1.779, 2.596, 15.832], [-1.764, 9.582, 15.83], [-0.388, 5.382, 15.875], [0.993, 8.179, 15.874], [-7.339, 5.398, 15.882], [-4.562, 10.972, 15.891], [-4.55, 3.998, 15.878], [-3.161, 6.789, 15.89], [-5.95, 8.18, 15.944], [-1.083, 7.486, 17.462], [1.7, 6.095, 17.469], [-3.853, 8.885, 17.466], [-2.47, 4.692, 17.463], [0.301, 3.298, 17.472], [-5.254, 6.087, 17.472], [-3.864, 1.916, 17.451], [-1.081, 0.526, 17.481], [-6.647, 3.31, 17.465], [-0.388, 5.396, 19.077], [-5.955, 8.182, 19.11], [-3.171, 6.791, 19.085], [-1.784, 2.611, 19.092], [-7.346, 5.394, 19.111], [-4.564, 4.007, 19.091], [1.006, 8.181, 19.086], [-4.561, 10.966, 19.104], [-1.774, 9.581, 19.078], [-1.083, 7.494, 20.696], [1.708, 6.089, 20.721], [-3.867, 8.882, 20.712], [-2.485, 4.696, 20.713], [0.302, 3.295, 20.722], [-5.273, 6.098, 20.724], [-3.865, 1.923, 20.716], [-1.078, 0.529, 20.739], [-6.655, 3.319, 20.732]]}, "structure_relaxed_in_r2scan": {"lattice_angstrom": [[4.176, 8.351, 0.0], [-8.351, 4.176, 0.0], [1.513, -1.861, 40.988]], "species": ["Sc", "Sc", "Sc", "Sc", "Sc", "Sc", "Sc", "Sc", "Sc", "Ru", "Ru", "Ru", "Ru", "Ru", "Ru", "Ru", "Ru", "Ru", "Sc", "Sc", "Sc", "Sc", "Sc", "Sc", "Sc", "Sc", "Sc", "As", "As", "As", "As", "As", "Sc", "Sc", "Ga", "Ga", "Ga", "Ga", "Ga", "Sb", "Sb", "Sb", "Sb", "Sb", "Ga", "Ga", "Ga", "Ga", "Ga", "As", "As", "As", "As", "As", "Ga", "Ga", "Ga", "Ga", "Ga", "Sb", "Sb", "Sb", "Sb", "Sb", "Ga", "Ga", "Ga", "Ga", "Ga", "As", "As", "As", "As", "As", "Ga", "Ga", "Ga", "Ga", "Ga", "Sb", "Sb", "Sb", "Sb", "Sb", "Ga", "Ga", "Ga", "Ga", "Ga", "As", "As", "As", "As", "As", "Ga", "Ga", "Ga", "Ga", "Ga", "Sb", "Sb", "Sb", "Sb", "Sb", "Ga", "Ga", "Ga", "Ga", "Ga", "Sc", "Sc", "As", "As", "As", "As", "As", "Sc", "Sc", "Sc", "Sc", "Sc", "Sc", "Sc", "Sc", "Sc", "Ru", "Ru", "Ru", "Ru", "Ru", "Ru", "Ru", "Ru", "Ru", "Sc", "Sc", "Sc", "Sc", "Sc", "Sc", "Sc", "Sc", "Sc", "Ru", "Ru", "Ru", "Ru", "Ru", "Ru", "Ru", "Ru", "Ru", "Sc", "Sc", "Sc", "Sc", "Sc", "Sc", "Sc", "Sc", "Sc", "Ru", "Ru", "Ru", "Ru", "Ru", "Ru", "Ru", "Ru", "Ru"], "cartesian_positions_angstrom": [[-1.905, 7.238, -18.717], [-4.69, 8.677, -18.676], [-0.476, 10.029, -18.674], [-6.091, 5.896, -18.646], [-3.271, 11.466, -18.645], [0.875, 5.854, -18.617], [2.299, 8.633, -18.594], [-3.308, 4.469, -18.608], [-0.532, 3.081, -18.564], [-2.596, 9.394, -17.105], [-5.39, 3.784, -16.999], [1.543, 3.83, -16.975], [3.008, 6.567, -16.952], [0.222, 7.922, -16.986], [-4.031, 6.578, -16.994], [-1.227, 5.13, -16.94], [0.189, 1.015, -16.885], [-2.578, 2.364, -16.891], [-1.931, 7.293, -15.68], [-0.535, 9.977, -15.536], [-4.653, 8.757, -15.513], [-6.118, 5.984, -15.463], [2.34, 8.5, -15.387], [-3.142, 11.54, -15.368], [-3.428, 4.452, -15.367], [0.864, 5.854, -15.355], [-0.545, 3.072, -15.249], [-1.427, 5.571, -13.729], [-2.716, 2.028, -13.743], [-2.52, 9.123, -13.638], [-6.393, 8.027, -13.432], [-5.631, 4.4, -13.25], [-3.85, 6.77, -13.067], [-0.183, 8.018, -12.855], [2.149, 6.307, -12.575], [-2.052, 10.789, -11.84], [-6.385, 6.209, -11.754], [-2.153, 2.902, -11.526], [-1.91, 5.327, -11.304], [-4.318, 10.511, -10.501], [0.293, 6.267, -10.265], [-0.037, 10.346, -10.19], [-0.066, 2.035, -10.183], [-4.161, 6.29, -10.162], [-4.134, 8.485, -8.734], [-4.258, 12.435, -8.679], [0.115, 4.157, -8.655], [-4.261, 4.133, -8.631], [-0.014, 8.268, -8.589], [-6.335, 4.158, -7.275], [2.161, 4.194, -7.272], [2.074, 8.354, -7.242], [-2.075, 4.185, -7.342], [-2.108, 8.366, -7.275], [-2.087, 10.441, -5.895], [-6.262, 6.263, -5.91], [2.09, 6.267, -5.889], [-2.083, 2.123, -5.913], [-2.101, 6.25, -5.922], [-4.176, 2.088, -4.326], [-4.176, 6.264, -4.326], [-4.176, 10.439, -4.326], [0.0, 2.088, -4.326], [0.0, 6.264, -4.326], [-4.176, 4.176, -2.748], [-4.176, 8.351, -2.748], [0.0, 0.0, -2.748], [0.0, 4.176, -2.748], [0.0, 8.351, -2.748], [-6.264, 4.176, -1.374], [2.088, 4.176, -1.374], [2.088, 8.351, -1.374], [-2.088, 4.176, -1.374], [-2.088, 8.351, -1.374], [-2.088, 10.439, 0.0], [-6.264, 6.264, 0.0], [2.088, 6.264, 0.0], [-2.088, 2.088, 0.0], [-2.088, 6.264, 0.0], [-4.176, 2.088, 1.579], [-4.176, 6.264, 1.579], [-4.176, 10.439, 1.579], [0.0, 2.088, 1.579], [0.0, 6.264, 1.579], [-4.176, 4.176, 3.158], [-4.176, 8.351, 3.158], [0.0, 0.0, 3.158], [0.0, 4.176, 3.158], [0.0, 8.351, 3.158], [-6.264, 4.176, 4.531], [2.088, 4.176, 4.531], [2.088, 8.351, 4.531], [-2.088, 4.176, 4.531], [-2.088, 8.351, 4.531], [-1.95, 10.426, 5.904], [-6.284, 6.278, 5.871], [2.017, 6.287, 5.902], [-2.081, 2.053, 5.904], [-1.963, 6.271, 5.951], [-4.142, 10.534, 7.306], [-4.16, 6.181, 7.401], [-0.012, 2.159, 7.489], [0.078, 10.182, 7.593], [0.06, 6.415, 7.75], [-4.912, 8.422, 8.521], [-4.261, 3.992, 8.999], [-8.198, 4.188, 9.009], [-0.664, 4.192, 9.11], [-0.121, 8.474, 9.811], [1.924, 5.77, 10.158], [-5.268, 6.407, 10.287], [-6.251, 3.782, 10.461], [2.524, 8.471, 10.602], [-2.606, 4.784, 10.719], [-4.045, 8.813, 11.016], [0.664, 3.383, 11.041], [-1.762, 9.677, 12.456], [-1.833, 2.503, 12.479], [-0.445, 5.362, 12.722], [-4.62, 11.019, 12.693], [0.889, 8.136, 12.687], [-7.301, 5.334, 12.684], [-4.538, 4.028, 12.664], [-3.115, 6.827, 12.71], [-5.916, 8.215, 12.918], [-3.882, 1.914, 14.094], [0.27, 3.272, 14.184], [-1.115, 7.502, 14.197], [-2.466, 4.662, 14.208], [-1.11, 0.53, 14.199], [-5.236, 6.076, 14.214], [-6.652, 3.296, 14.188], [1.662, 6.112, 14.239], [-3.817, 8.919, 14.23], [-1.788, 2.585, 15.811], [-1.775, 9.595, 15.82], [-0.402, 5.377, 15.876], [0.979, 8.177, 15.862], [-7.34, 5.392, 15.872], [-4.57, 10.974, 15.877], [-4.554, 4.001, 15.855], [-3.162, 6.793, 15.878], [-5.959, 8.183, 15.934], [-1.089, 7.494, 17.477], [1.694, 6.096, 17.486], [-3.857, 8.885, 17.477], [-2.474, 4.693, 17.479], [0.297, 3.29, 17.482], [-5.257, 6.089, 17.482], [-3.868, 1.914, 17.459], [-1.086, 0.521, 17.498], [-6.645, 3.31, 17.482], [-0.387, 5.389, 19.091], [-5.958, 8.18, 19.123], [-3.17, 6.797, 19.098], [-1.784, 2.608, 19.1], [-7.347, 5.395, 19.132], [-4.561, 4.009, 19.102], [1.006, 8.171, 19.099], [-4.557, 10.958, 19.12], [-1.771, 9.579, 19.095], [-1.075, 7.49, 20.71], [1.718, 6.08, 20.735], [-3.859, 8.887, 20.732], [-2.486, 4.701, 20.72], [0.298, 3.29, 20.738], [-5.271, 6.102, 20.73], [-3.86, 1.923, 20.727], [-1.074, 0.52, 20.756], [-6.652, 3.315, 20.751]]}}, {"contact_face": "(100)", "contact_strains_percent": [3.4, 3.4], "area_angstrom2": 87.2, "formula": "As26Ga40Ru32Sb20Sc43", "electron_barrier_eV": -0.07, "hole_barrier_eV": 0.48, "interface_energy_J_per_m2": -0.53, "rough_electron_barriers_at_the_semiconductors_upper_and_lower_faces_from_the_field_in_its_middle_eV": [-0.46, 0.32], "depth_of_the_deepest_atom_whose_bonding_differs_from_the_bulks_angstrom": 4.4, "k_mesh": [4, 4, 1], "largest_force_eV_per_angstrom": 0.091, "relaxation_settled": true, "thickest_mixed_layer_angstrom": 1.7, "contact_atoms": 75, "contact_atoms_over_3.6_angstrom_from_the_semiconductors": 45, "structure_from_the_learned_potential": {"lattice_angstrom": [[4.176, 8.351, 0.0], [-8.351, 4.176, 0.0], [3.519, -3.292, 39.856]], "species": ["Sc", "Sc", "Sc", "Sc", "Sc", "Sc", "Sc", "Sc", "Ru", "Ru", "Ru", "Ru", "Ru", "Ru", "Ru", "Ru", "Sc", "Sc", "Sc", "Sc", "Sc", "Sc", "Sc", "Sc", "As", "As", "As", "Ga", "As", "As", "As", "Sc", "Ga", "Ga", "Ga", "Ga", "Sb", "Sb", "Sb", "Sb", "Sb", "Ga", "Ga", "Ga", "Ga", "Ga", "As", "As", "As", "As", "As", "Ga", "Ga", "Ga", "Ga", "Ga", "Sb", "Sb", "Sb", "Sb", "Sb", "Ga", "Ga", "Ga", "Ga", "Ga", "As", "As", "As", "As", "As", "Ga", "Ga", "Ga", "Ga", "Ga", "Sb", "Sb", "Sb", "Sb", "Sb", "Ga", "Ga", "Ga", "Ga", "Ga", "As", "As", "As", "As", "As", "Ga", "Ga", "Ga", "Ga", "Ga", "Sb", "Sb", "Sb", "Sb", "Sb", "Ga", "Ga", "Ga", "Ga", "Sc", "Sc", "Ga", "As", "As", "As", "As", "As", "Sc", "Sc", "Sc", "Sc", "Sc", "Sc", "Sc", "Sc", "Ru", "Ru", "Ru", "Ru", "Ru", "Ru", "Ru", "Ru", "Sc", "Sc", "Sc", "Sc", "Sc", "Sc", "Sc", "Sc", "Ru", "Ru", "Ru", "Ru", "Ru", "Ru", "Ru", "Ru", "Sc", "Sc", "Sc", "Sc", "Sc", "Sc", "Sc", "Sc", "Ru", "Ru", "Ru", "Ru", "Ru", "Ru", "Ru", "Ru"], "cartesian_positions_angstrom": [[-6.186, 7.965, -18.302], [-4.119, 12.098, -18.145], [-5.123, 4.793, -18.14], [-1.004, 2.725, -18.121], [-3.045, 8.998, -18.088], [-2.002, 5.867, -18.074], [1.104, 6.914, -18.051], [0.069, 10.029, -17.994], [-7.281, 5.76, -16.591], [-4.039, 6.902, -16.507], [0.01, 4.816, -16.489], [-5.186, 10.025, -16.439], [-1.972, 11.082, -16.402], [2.087, 8.992, -16.372], [-3.014, 3.748, -16.374], [-0.97, 7.997, -16.305], [-6.286, 7.794, -15.474], [-4.16, 12.11, -15.121], [-5.052, 4.828, -15.102], [-0.962, 2.668, -15.021], [-3.06, 9.078, -14.979], [-1.971, 5.914, -14.93], [1.072, 6.89, -14.89], [0.088, 10.096, -14.767], [-4.431, 7.064, -13.718], [0.421, 4.495, -13.598], [-2.193, 11.525, -13.546], [-5.425, 9.457, -13.58], [-2.885, 4.0, -13.371], [-1.067, 7.952, -13.367], [2.443, 8.858, -13.332], [-6.817, 6.094, -12.695], [-2.212, 6.112, -11.843], [-1.922, 9.903, -11.8], [2.263, 6.726, -11.753], [-2.114, 2.295, -11.689], [-4.508, 6.252, -10.46], [0.038, 6.278, -10.327], [0.126, 2.168, -10.24], [-4.035, 10.442, -10.205], [0.006, 10.398, -10.117], [-4.245, 8.263, -8.73], [-4.218, 4.282, -8.709], [0.056, 0.051, -8.646], [0.051, 4.235, -8.651], [0.003, 8.272, -8.619], [-6.243, 4.196, -7.25], [2.098, 4.186, -7.256], [2.111, 8.34, -7.286], [-2.094, 4.208, -7.34], [-2.129, 8.316, -7.32], [-2.093, 10.415, -5.921], [-6.264, 6.276, -5.889], [2.097, 6.276, -5.894], [-2.089, 2.111, -5.934], [-2.093, 6.256, -5.917], [-4.176, 2.088, -4.326], [-4.176, 6.264, -4.326], [-4.176, 10.439, -4.326], [0.0, 2.088, -4.326], [0.0, 6.264, -4.326], [-4.176, 4.176, -2.748], [-4.176, 8.351, -2.748], [0.0, 0.0, -2.748], [0.0, 4.176, -2.748], [0.0, 8.351, -2.748], [-6.264, 4.176, -1.374], [2.088, 4.176, -1.374], [2.088, 8.351, -1.374], [-2.088, 4.176, -1.374], [-2.088, 8.351, -1.374], [-2.088, 10.439, 0.0], [-6.264, 6.264, 0.0], [2.088, 6.264, 0.0], [-2.088, 2.088, 0.0], [-2.088, 6.264, 0.0], [-4.176, 2.088, 1.579], [-4.176, 6.264, 1.579], [-4.176, 10.439, 1.579], [0.0, 2.088, 1.579], [0.0, 6.264, 1.579], [-4.176, 4.176, 3.158], [-4.176, 8.351, 3.158], [0.0, 0.0, 3.158], [0.0, 4.176, 3.158], [0.0, 8.351, 3.158], [-6.264, 4.176, 4.531], [2.088, 4.176, 4.531], [2.088, 8.351, 4.531], [-2.088, 4.176, 4.531], [-2.088, 8.351, 4.531], [-2.267, 10.439, 5.872], [-6.258, 6.251, 5.862], [2.104, 6.275, 5.894], [-1.998, 2.09, 5.956], [-2.138, 6.258, 5.857], [-0.103, 10.442, 7.385], [-4.255, 10.718, 7.552], [-4.192, 6.324, 7.5], [-0.03, 6.093, 7.5], [0.225, 1.918, 7.748], [-4.153, 8.571, 8.993], [-0.033, 8.273, 8.961], [-3.961, 4.188, 9.078], [0.777, 4.14, 9.209], [-2.142, 2.225, 9.351], [-2.074, 6.032, 9.798], [-3.875, 12.403, 9.81], [-2.061, 8.795, 10.227], [1.738, 8.235, 10.692], [-5.748, 8.875, 10.893], [-4.665, 5.617, 11.06], [-0.835, 3.741, 11.079], [-6.846, 6.708, 12.319], [-5.865, 3.509, 12.326], [-4.726, 10.99, 12.37], [0.49, 5.787, 12.377], [-3.594, 7.799, 12.367], [-0.55, 8.855, 12.456], [-1.606, 1.577, 12.617], [-2.747, 4.618, 12.654], [-5.78, 8.834, 13.732], [-4.802, 5.681, 13.821], [1.542, 7.792, 13.843], [-7.848, 4.638, 13.854], [-0.517, 3.647, 13.869], [-2.664, 9.885, 13.872], [-1.585, 6.754, 13.866], [-3.749, 2.543, 13.932], [-6.821, 6.754, 15.472], [0.493, 5.701, 15.493], [-4.754, 10.905, 15.51], [-5.804, 3.612, 15.505], [-3.716, 7.788, 15.499], [-0.57, 8.821, 15.546], [-2.653, 4.668, 15.594], [-1.597, 1.517, 15.608], [-2.668, 9.87, 17.065], [-1.616, 6.75, 17.049], [1.519, 7.774, 17.058], [-5.788, 8.828, 17.022], [-4.759, 5.707, 17.018], [-3.709, 2.563, 17.062], [-0.554, 3.612, 17.032], [-7.876, 4.648, 17.062], [-3.718, 7.795, 18.645], [-2.666, 4.658, 18.589], [0.48, 5.694, 18.632], [-6.837, 6.746, 18.631], [-5.807, 3.614, 18.628], [-0.579, 8.831, 18.634], [-1.613, 1.516, 18.655], [-4.753, 10.912, 18.67], [-2.685, 9.871, 20.252], [-1.622, 6.75, 20.204], [1.516, 7.771, 20.246], [-5.794, 8.833, 20.264], [-4.773, 5.712, 20.213], [-3.721, 2.557, 20.183], [-0.558, 3.605, 20.211], [-7.888, 4.643, 20.253]]}, "structure_relaxed_in_r2scan": {"lattice_angstrom": [[4.176, 8.351, 0.0], [-8.351, 4.176, 0.0], [3.537, -3.297, 39.815]], "species": ["Sc", "Sc", "Sc", "Sc", "Sc", "Sc", "Sc", "Sc", "Ru", "Ru", "Ru", "Ru", "Ru", "Ru", "Ru", "Ru", "Sc", "Sc", "Sc", "Sc", "Sc", "Sc", "Sc", "Sc", "As", "As", "As", "Ga", "As", "As", "As", "Sc", "Ga", "Ga", "Ga", "Ga", "Sb", "Sb", "Sb", "Sb", "Sb", "Ga", "Ga", "Ga", "Ga", "Ga", "As", "As", "As", "As", "As", "Ga", "Ga", "Ga", "Ga", "Ga", "Sb", "Sb", "Sb", "Sb", "Sb", "Ga", "Ga", "Ga", "Ga", "Ga", "As", "As", "As", "As", "As", "Ga", "Ga", "Ga", "Ga", "Ga", "Sb", "Sb", "Sb", "Sb", "Sb", "Ga", "Ga", "Ga", "Ga", "Ga", "As", "As", "As", "As", "As", "Ga", "Ga", "Ga", "Ga", "Ga", "Sb", "Sb", "Sb", "Sb", "Sb", "Ga", "Ga", "Ga", "Ga", "Sc", "Sc", "Ga", "As", "As", "As", "As", "As", "Sc", "Sc", "Sc", "Sc", "Sc", "Sc", "Sc", "Sc", "Ru", "Ru", "Ru", "Ru", "Ru", "Ru", "Ru", "Ru", "Sc", "Sc", "Sc", "Sc", "Sc", "Sc", "Sc", "Sc", "Ru", "Ru", "Ru", "Ru", "Ru", "Ru", "Ru", "Ru", "Sc", "Sc", "Sc", "Sc", "Sc", "Sc", "Sc", "Sc", "Ru", "Ru", "Ru", "Ru", "Ru", "Ru", "Ru", "Ru"], "cartesian_positions_angstrom": [[-6.196, 7.963, -18.278], [-4.122, 12.095, -18.135], [-5.13, 4.8, -18.134], [-1.0, 2.731, -18.12], [-3.047, 9.001, -18.098], [-2.012, 5.873, -18.087], [1.084, 6.912, -18.064], [0.06, 10.038, -18.028], [-7.291, 5.748, -16.557], [-4.05, 6.913, -16.491], [0.004, 4.824, -16.461], [-5.202, 10.024, -16.413], [-1.984, 11.088, -16.391], [2.086, 8.99, -16.38], [-3.018, 3.762, -16.39], [-0.975, 7.996, -16.326], [-6.299, 7.776, -15.44], [-4.16, 12.12, -15.088], [-5.051, 4.833, -15.079], [-0.973, 2.672, -15.01], [-3.049, 9.066, -14.982], [-1.979, 5.923, -14.929], [1.055, 6.912, -14.884], [0.082, 10.099, -14.797], [-4.42, 7.076, -13.701], [0.39, 4.527, -13.595], [-2.187, 11.513, -13.532], [-5.414, 9.5, -13.624], [-2.906, 4.027, -13.31], [-1.044, 7.981, -13.307], [2.496, 8.889, -13.268], [-6.846, 6.088, -12.728], [-2.184, 6.123, -11.833], [-1.923, 9.906, -11.774], [2.276, 6.73, -11.766], [-2.123, 2.33, -11.67], [-4.493, 6.24, -10.47], [0.058, 6.275, -10.322], [0.108, 2.168, -10.247], [-4.042, 10.419, -10.19], [0.006, 10.401, -10.103], [-4.246, 8.243, -8.731], [-4.215, 4.287, -8.704], [0.062, 0.044, -8.662], [0.067, 4.229, -8.653], [0.0, 8.269, -8.615], [-6.244, 4.204, -7.248], [2.104, 4.177, -7.247], [2.117, 8.33, -7.29], [-2.083, 4.203, -7.337], [-2.132, 8.317, -7.313], [-2.095, 10.416, -5.931], [-6.262, 6.273, -5.889], [2.1, 6.27, -5.901], [-2.086, 2.104, -5.943], [-2.092, 6.255, -5.919], [-4.176, 2.088, -4.326], [-4.176, 6.264, -4.326], [-4.176, 10.439, -4.326], [0.0, 2.088, -4.326], [0.0, 6.264, -4.326], [-4.176, 4.176, -2.748], [-4.176, 8.351, -2.748], [0.0, 0.0, -2.748], [0.0, 4.176, -2.748], [0.0, 8.351, -2.748], [-6.264, 4.176, -1.374], [2.088, 4.176, -1.374], [2.088, 8.351, -1.374], [-2.088, 4.176, -1.374], [-2.088, 8.351, -1.374], [-2.088, 10.439, 0.0], [-6.264, 6.264, 0.0], [2.088, 6.264, 0.0], [-2.088, 2.088, 0.0], [-2.088, 6.264, 0.0], [-4.176, 2.088, 1.579], [-4.176, 6.264, 1.579], [-4.176, 10.439, 1.579], [0.0, 2.088, 1.579], [0.0, 6.264, 1.579], [-4.176, 4.176, 3.158], [-4.176, 8.351, 3.158], [0.0, 0.0, 3.158], [0.0, 4.176, 3.158], [0.0, 8.351, 3.158], [-6.264, 4.176, 4.531], [2.088, 4.176, 4.531], [2.088, 8.351, 4.531], [-2.088, 4.176, 4.531], [-2.088, 8.351, 4.531], [-2.272, 10.438, 5.864], [-6.294, 6.253, 5.869], [2.102, 6.275, 5.907], [-2.008, 2.095, 5.946], [-2.122, 6.262, 5.882], [-0.097, 10.488, 7.377], [-4.248, 10.723, 7.554], [-4.205, 6.361, 7.46], [-0.035, 6.105, 7.522], [0.13, 1.902, 7.685], [-4.144, 8.563, 9.006], [-0.029, 8.314, 8.938], [-3.832, 4.257, 8.974], [0.797, 4.101, 9.176], [-2.139, 2.21, 9.418], [-2.014, 6.045, 9.907], [-3.864, 12.385, 9.81], [-2.049, 8.835, 10.223], [1.727, 8.2, 10.687], [-5.757, 8.875, 10.903], [-4.644, 5.581, 11.049], [-0.792, 3.738, 11.091], [-6.807, 6.691, 12.345], [-5.85, 3.477, 12.342], [-4.726, 10.986, 12.4], [0.509, 5.785, 12.415], [-3.574, 7.774, 12.374], [-0.533, 8.83, 12.455], [-1.609, 1.559, 12.616], [-2.743, 4.571, 12.658], [-5.757, 8.827, 13.773], [-4.785, 5.661, 13.834], [1.554, 7.786, 13.883], [-7.837, 4.619, 13.858], [-0.503, 3.635, 13.871], [-2.658, 9.873, 13.869], [-1.578, 6.737, 13.867], [-3.754, 2.524, 13.944], [-6.809, 6.742, 15.506], [0.498, 5.69, 15.534], [-4.744, 10.896, 15.54], [-5.793, 3.604, 15.535], [-3.709, 7.773, 15.514], [-0.564, 8.81, 15.562], [-2.647, 4.654, 15.599], [-1.584, 1.522, 15.612], [-2.654, 9.867, 17.056], [-1.619, 6.743, 17.036], [1.527, 7.774, 17.045], [-5.778, 8.831, 17.024], [-4.746, 5.702, 17.012], [-3.696, 2.556, 17.052], [-0.551, 3.608, 17.018], [-7.868, 4.642, 17.057], [-3.722, 7.795, 18.633], [-2.658, 4.658, 18.585], [0.496, 5.687, 18.627], [-6.832, 6.752, 18.621], [-5.801, 3.615, 18.621], [-0.561, 8.82, 18.627], [-1.603, 1.504, 18.642], [-4.755, 10.906, 18.655], [-2.672, 9.87, 20.248], [-1.614, 6.747, 20.211], [1.525, 7.773, 20.24], [-5.781, 8.834, 20.248], [-4.768, 5.708, 20.208], [-3.71, 2.561, 20.188], [-0.561, 3.608, 20.204], [-7.88, 4.644, 20.238]]}}, {"contact_face": "(110)", "contact_strains_percent": [3.4, -2.5], "area_angstrom2": 87.2, "formula": "As20Ga40Ru26Sb20Sc37", "electron_barrier_eV": 0.03, "hole_barrier_eV": 0.38, "interface_energy_J_per_m2": -0.33, "rough_electron_barriers_at_the_semiconductors_upper_and_lower_faces_from_the_field_in_its_middle_eV": [0.14, -0.09], "k_mesh": [4, 4, 1], "largest_force_eV_per_angstrom": 0.089, "relaxation_settled": true, "thickest_mixed_layer_angstrom": 2.6, "contact_atoms": 63, "contact_atoms_over_3.6_angstrom_from_the_semiconductors": 24, "structure_from_the_learned_potential": {"lattice_angstrom": [[4.176, 8.351, 0.0], [-8.351, 4.176, 0.0], [2.108, 1.423, 35.382]], "species": ["Sc", "Sc", "Sc", "Sc", "Sc", "Sc", "Ru", "Ru", "Ru", "Ru", "Ru", "Ru", "Sc", "Ga", "Ru", "Ga", "Sc", "Ga", "Sc", "Ga", "Sc", "Sc", "Ga", "Sc", "Sc", "Sb", "Sb", "Sb", "Sb", "Sb", "Ga", "Ga", "Ga", "Ga", "Ga", "As", "As", "As", "As", "As", "Ga", "Ga", "Ga", "Ga", "Ga", "Sb", "Sb", "Sb", "Sb", "Sb", "Ga", "Ga", "Ga", "Ga", "Ga", "As", "As", "As", "As", "As", "Ga", "Ga", "Ga", "Ga", "Ga", "Sb", "Sb", "Sb", "Sb", "Sb", "Ga", "Ga", "Ga", "Ga", "Ga", "As", "As", "As", "As", "As", "Ga", "Ga", "Ga", "Ga", "Ga", "Sb", "Sb", "Sb", "Sb", "Sb", "Ga", "Ga", "Ga", "Ga", "Ga", "Sc", "Sc", "As", "As", "Ru", "As", "Sc", "Sc", "Sc", "Sc", "As", "As", "Ru", "Ru", "Ru", "Ru", "Ru", "Ru", "Sc", "Sc", "Sc", "Sc", "Sc", "Sc", "Sc", "Sc", "Sc", "Sc", "Sc", "Sc", "Ru", "Ru", "Ru", "Ru", "Ru", "Ru", "Sc", "Sc", "Sc", "Sc", "Sc", "Sc", "Ru", "Ru", "Ru", "Ru", "Ru", "Ru"], "cartesian_positions_angstrom": [[-4.612, 4.298, -15.256], [-2.525, 8.532, -15.258], [0.299, 7.121, -15.254], [-1.782, 2.918, -15.204], [-5.316, 9.892, -15.216], [-7.404, 5.736, -15.194], [-2.131, 5.741, -15.036], [2.709, 8.507, -15.015], [-4.977, 7.096, -14.982], [0.641, 4.343, -14.974], [-2.88, 11.262, -14.938], [-0.077, 9.891, -14.931], [-3.521, 6.434, -13.002], [-1.046, 7.796, -12.986], [-0.392, 2.256, -12.869], [-3.225, 3.635, -12.904], [-0.791, 4.929, -12.852], [-5.961, 4.983, -12.878], [-4.246, 12.127, -12.842], [-4.014, 9.243, -12.858], [1.402, 9.263, -12.808], [-1.485, 10.553, -12.765], [1.697, 6.398, -12.855], [-6.44, 7.686, -12.734], [-2.004, 8.084, -10.367], [-0.677, 2.091, -10.358], [-3.566, 10.535, -10.34], [0.339, 6.198, -10.323], [-4.516, 6.354, -10.306], [-3.89, 2.116, -10.216], [0.02, 0.075, -8.728], [-0.078, 4.16, -8.7], [-4.342, 8.427, -8.696], [-4.222, 4.268, -8.689], [0.223, 8.312, -8.612], [-6.279, 4.194, -7.304], [2.011, 4.176, -7.27], [2.192, 8.317, -7.21], [-2.134, 4.238, -7.294], [-2.077, 8.316, -7.366], [-2.088, 10.435, -5.946], [-6.253, 6.258, -5.897], [2.082, 6.231, -5.871], [-2.089, 2.13, -5.909], [-2.09, 6.276, -5.904], [-4.176, 2.088, -4.326], [-4.176, 6.264, -4.326], [-4.176, 10.439, -4.326], [0.0, 2.088, -4.326], [0.0, 6.264, -4.326], [-4.176, 4.176, -2.748], [-4.176, 8.351, -2.748], [0.0, 0.0, -2.748], [0.0, 4.176, -2.748], [0.0, 8.351, -2.748], [-6.264, 4.176, -1.374], [2.088, 4.176, -1.374], [2.088, 8.351, -1.374], [-2.088, 4.176, -1.374], [-2.088, 8.351, -1.374], [-2.088, 10.439, 0.0], [-6.264, 6.264, 0.0], [2.088, 6.264, 0.0], [-2.088, 2.088, 0.0], [-2.088, 6.264, 0.0], [-4.176, 2.088, 1.579], [-4.176, 6.264, 1.579], [-4.176, 10.439, 1.579], [0.0, 2.088, 1.579], [0.0, 6.264, 1.579], [-4.176, 4.176, 3.158], [-4.176, 8.351, 3.158], [0.0, 0.0, 3.158], [0.0, 4.176, 3.158], [0.0, 8.351, 3.158], [-6.264, 4.176, 4.531], [2.088, 4.176, 4.531], [2.088, 8.351, 4.531], [-2.088, 4.176, 4.531], [-2.088, 8.351, 4.531], [-2.074, 10.43, 5.874], [-6.294, 6.275, 5.908], [2.107, 6.237, 5.903], [-2.052, 2.098, 5.925], [-2.03, 6.282, 5.901], [-4.144, 10.391, 7.495], [0.004, 10.441, 7.498], [0.039, 6.216, 7.588], [-4.168, 6.323, 7.389], [-0.022, 2.182, 7.703], [0.831, 8.417, 8.884], [3.359, 8.224, 8.862], [-3.802, 4.249, 8.899], [-1.143, 4.259, 9.123], [-4.814, 8.332, 9.007], [-0.024, 6.631, 10.732], [0.306, 1.528, 10.734], [-5.467, 4.288, 10.948], [-2.594, 7.969, 11.039], [2.137, 8.204, 11.073], [2.527, 5.754, 11.518], [-0.516, 9.822, 11.227], [-3.461, 11.007, 11.139], [-5.228, 7.162, 11.419], [-2.645, 5.188, 11.389], [-2.236, 2.266, 11.478], [0.135, 4.059, 11.615], [-1.822, 10.628, 13.41], [-6.635, 7.865, 13.494], [3.744, 7.812, 13.351], [-3.826, 6.431, 13.467], [-1.042, 5.075, 13.48], [0.984, 9.213, 13.449], [1.291, 6.528, 13.732], [-6.33, 5.018, 13.59], [-1.434, 7.827, 13.614], [-4.191, 9.238, 13.667], [-3.567, 3.572, 13.681], [-0.715, 2.248, 13.694], [2.39, 8.543, 15.808], [0.305, 4.364, 15.824], [-0.423, 9.911, 15.809], [-2.5, 5.741, 15.81], [-3.184, 11.321, 15.78], [-5.26, 7.128, 15.794], [-7.682, 5.74, 15.778], [-5.604, 9.92, 15.784], [-2.148, 2.959, 15.779], [-0.074, 7.157, 15.818], [-4.931, 4.354, 15.766], [-2.826, 8.53, 15.784], [1.346, 6.449, 18.037], [-0.748, 2.284, 18.033], [-1.454, 7.833, 18.038], [-3.538, 3.66, 18.03], [-4.234, 9.228, 18.035], [-6.315, 5.055, 18.042], [-4.563, 12.021, 18.005], [-6.658, 7.834, 18.024], [0.992, 9.24, 18.031], [-1.094, 5.053, 18.036], [-1.806, 10.625, 18.033], [-3.886, 6.436, 18.034]]}, "structure_relaxed_in_r2scan": {"lattice_angstrom": [[4.176, 8.351, 0.0], [-8.351, 4.176, 0.0], [2.124, 1.408, 35.427]], "species": ["Sc", "Sc", "Sc", "Sc", "Sc", "Sc", "Ru", "Ru", "Ru", "Ru", "Ru", "Ru", "Sc", "Ga", "Ru", "Ga", "Sc", "Ga", "Sc", "Ga", "Sc", "Sc", "Ga", "Sc", "Sc", "Sb", "Sb", "Sb", "Sb", "Sb", "Ga", "Ga", "Ga", "Ga", "Ga", "As", "As", "As", "As", "As", "Ga", "Ga", "Ga", "Ga", "Ga", "Sb", "Sb", "Sb", "Sb", "Sb", "Ga", "Ga", "Ga", "Ga", "Ga", "As", "As", "As", "As", "As", "Ga", "Ga", "Ga", "Ga", "Ga", "Sb", "Sb", "Sb", "Sb", "Sb", "Ga", "Ga", "Ga", "Ga", "Ga", "As", "As", "As", "As", "As", "Ga", "Ga", "Ga", "Ga", "Ga", "Sb", "Sb", "Sb", "Sb", "Sb", "Ga", "Ga", "Ga", "Ga", "Ga", "Sc", "Sc", "As", "As", "Ru", "As", "Sc", "Sc", "Sc", "Sc", "As", "As", "Ru", "Ru", "Ru", "Ru", "Ru", "Ru", "Sc", "Sc", "Sc", "Sc", "Sc", "Sc", "Sc", "Sc", "Sc", "Sc", "Sc", "Sc", "Ru", "Ru", "Ru", "Ru", "Ru", "Ru", "Sc", "Sc", "Sc", "Sc", "Sc", "Sc", "Ru", "Ru", "Ru", "Ru", "Ru", "Ru"], "cartesian_positions_angstrom": [[-4.623, 4.312, -15.284], [-2.533, 8.525, -15.256], [0.303, 7.13, -15.283], [-1.778, 2.94, -15.23], [-5.307, 9.897, -15.236], [-7.422, 5.742, -15.22], [-2.143, 5.748, -15.05], [2.71, 8.532, -15.048], [-4.992, 7.091, -14.994], [0.642, 4.349, -14.972], [-2.881, 11.27, -14.93], [-0.089, 9.905, -14.93], [-3.542, 6.435, -13.011], [-1.021, 7.805, -12.999], [-0.402, 2.262, -12.871], [-3.239, 3.638, -12.983], [-0.808, 4.918, -12.828], [-5.991, 4.998, -12.975], [-4.266, 12.124, -12.841], [-4.027, 9.262, -12.86], [1.397, 9.282, -12.83], [-1.475, 10.571, -12.702], [1.664, 6.385, -12.915], [-6.45, 7.686, -12.69], [-2.038, 8.021, -10.409], [-0.728, 2.092, -10.336], [-3.45, 10.556, -10.332], [0.356, 6.175, -10.343], [-4.553, 6.362, -10.307], [-3.808, 2.078, -10.178], [0.012, 0.078, -8.723], [-0.098, 4.169, -8.681], [-4.306, 8.434, -8.668], [-4.213, 4.273, -8.689], [0.197, 8.277, -8.596], [-6.276, 4.198, -7.298], [2.016, 4.171, -7.269], [2.184, 8.305, -7.208], [-2.146, 4.227, -7.269], [-2.082, 8.317, -7.337], [-2.087, 10.443, -5.942], [-6.248, 6.257, -5.898], [2.081, 6.222, -5.869], [-2.09, 2.116, -5.907], [-2.093, 6.275, -5.896], [-4.176, 2.088, -4.326], [-4.176, 6.264, -4.326], [-4.176, 10.439, -4.326], [0.0, 2.088, -4.326], [0.0, 6.264, -4.326], [-4.176, 4.176, -2.748], [-4.176, 8.351, -2.748], [0.0, 0.0, -2.748], [0.0, 4.176, -2.748], [0.0, 8.351, -2.748], [-6.264, 4.176, -1.374], [2.088, 4.176, -1.374], [2.088, 8.351, -1.374], [-2.088, 4.176, -1.374], [-2.088, 8.351, -1.374], [-2.088, 10.439, 0.0], [-6.264, 6.264, 0.0], [2.088, 6.264, 0.0], [-2.088, 2.088, 0.0], [-2.088, 6.264, 0.0], [-4.176, 2.088, 1.579], [-4.176, 6.264, 1.579], [-4.176, 10.439, 1.579], [0.0, 2.088, 1.579], [0.0, 6.264, 1.579], [-4.176, 4.176, 3.158], [-4.176, 8.351, 3.158], [0.0, 0.0, 3.158], [0.0, 4.176, 3.158], [0.0, 8.351, 3.158], [-6.264, 4.176, 4.531], [2.088, 4.176, 4.531], [2.088, 8.351, 4.531], [-2.088, 4.176, 4.531], [-2.088, 8.351, 4.531], [-2.094, 10.433, 5.89], [-6.313, 6.273, 5.91], [2.101, 6.232, 5.922], [-2.082, 2.098, 5.928], [-2.025, 6.279, 5.876], [-4.151, 10.376, 7.511], [-0.02, 10.444, 7.497], [0.023, 6.256, 7.565], [-4.158, 6.311, 7.32], [-0.05, 2.167, 7.667], [0.856, 8.444, 8.884], [3.363, 8.23, 8.884], [-3.781, 4.26, 8.872], [-1.094, 4.267, 9.096], [-4.724, 8.265, 8.994], [-0.053, 6.649, 10.738], [0.315, 1.532, 10.764], [-5.495, 4.336, 10.908], [-2.597, 7.973, 11.0], [2.084, 8.203, 11.119], [2.548, 5.763, 11.52], [-0.534, 9.857, 11.244], [-3.463, 10.993, 11.035], [-5.233, 7.219, 11.44], [-2.674, 5.155, 11.346], [-2.234, 2.292, 11.472], [0.188, 4.086, 11.642], [-1.817, 10.633, 13.454], [-6.643, 7.838, 13.532], [3.752, 7.774, 13.33], [-3.808, 6.43, 13.485], [-1.065, 5.068, 13.466], [0.995, 9.207, 13.451], [1.289, 6.511, 13.732], [-6.307, 5.01, 13.583], [-1.44, 7.83, 13.619], [-4.185, 9.248, 13.67], [-3.552, 3.566, 13.71], [-0.722, 2.221, 13.72], [2.399, 8.526, 15.818], [0.289, 4.361, 15.847], [-0.408, 9.906, 15.825], [-2.494, 5.741, 15.833], [-3.172, 11.325, 15.796], [-5.254, 7.131, 15.803], [-7.667, 5.744, 15.795], [-5.606, 9.916, 15.813], [-2.141, 2.959, 15.824], [-0.066, 7.164, 15.829], [-4.918, 4.354, 15.804], [-2.818, 8.536, 15.819], [1.356, 6.448, 18.062], [-0.738, 2.283, 18.052], [-1.445, 7.826, 18.064], [-3.537, 3.645, 18.067], [-4.225, 9.22, 18.062], [-6.309, 5.045, 18.064], [-4.554, 12.019, 18.022], [-6.649, 7.836, 18.033], [0.998, 9.233, 18.054], [-1.087, 5.06, 18.053], [-1.803, 10.609, 18.056], [-3.887, 6.429, 18.046]]}}, {"contact_face": "(210)", "contact_strains_percent": [6.8, -4.5], "area_angstrom2": 69.7, "formula": "As20Ga33Ru24Sb16Sc30", "electron_barrier_eV": -0.2, "hole_barrier_eV": 0.61, "interface_energy_J_per_m2": -0.3, "rough_electron_barriers_at_the_semiconductors_upper_and_lower_faces_from_the_field_in_its_middle_eV": [-0.44, 0.04], "depth_of_the_deepest_atom_whose_bonding_differs_from_the_bulks_angstrom": 4.4, "k_mesh": [4, 4, 1], "largest_force_eV_per_angstrom": 0.091, "relaxation_settled": true, "thickest_mixed_layer_angstrom": 3.5, "contact_atoms": 54, "contact_atoms_over_3.6_angstrom_from_the_semiconductors": 25, "structure_from_the_learned_potential": {"lattice_angstrom": [[-8.351, 0.0, 0.0], [-4.176, -8.351, 0.0], [-0.772, -1.977, 37.552]], "species": ["Sc", "Sc", "Sc", "Ru", "Ru", "Ru", "Sc", "Sc", "Sc", "Ru", "Ru", "Ru", "As", "Sc", "Sc", "As", "Ga", "Ga", "As", "As", "Sc", "Ga", "Ga", "Ga", "Sc", "Sb", "Sb", "Sb", "Sb", "Ga", "Ga", "Ga", "Ga", "As", "As", "As", "As", "Ga", "Ga", "Ga", "Ga", "Sb", "Sb", "Sb", "Sb", "Ga", "Ga", "Ga", "Ga", "As", "As", "As", "As", "Ga", "Ga", "Ga", "Ga", "Sb", "Sb", "Sb", "Sb", "Ga", "Ga", "Ga", "Ga", "As", "As", "As", "As", "Ga", "Ga", "Ga", "Ga", "Sb", "Sb", "Sb", "Sb", "Ga", "Ga", "Ga", "Ga", "Sc", "Sc", "Sc", "As", "As", "As", "Sc", "Sc", "As", "Ru", "Ru", "Ru", "Sc", "Sc", "Sc", "Ru", "Ru", "Ru", "Sc", "Sc", "Sc", "Ru", "Ru", "Ru", "Sc", "Sc", "Sc", "Ru", "Ru", "Ru", "Sc", "Sc", "Sc", "Ru", "Ru", "Ru", "Sc", "Sc", "Sc", "Ru", "Ru", "Ru"], "cartesian_positions_angstrom": [[-7.735, -2.728, -17.229], [-4.974, -8.281, -17.104], [-6.406, -5.541, -17.052], [-2.12, -2.207, -16.193], [-9.141, -4.958, -16.189], [-7.734, -7.716, -16.165], [-3.674, -4.398, -15.831], [-4.978, -1.648, -15.74], [-10.506, -7.203, -15.665], [-7.779, -1.059, -15.038], [-6.432, -3.778, -14.966], [-4.94, -6.486, -14.632], [-8.795, -3.186, -14.546], [-1.987, -0.418, -14.233], [-7.728, -5.884, -14.056], [-8.729, -8.361, -13.65], [-10.574, -5.232, -13.673], [-2.956, -2.804, -13.583], [-12.022, -7.986, -13.15], [-5.027, -4.484, -13.137], [-6.371, -1.992, -12.783], [-5.915, -7.125, -11.904], [-10.116, -6.928, -11.896], [-2.261, -1.306, -11.538], [-2.204, -4.122, -11.05], [-8.271, -2.105, -10.406], [-8.091, -6.221, -10.334], [-4.497, -2.035, -10.274], [-4.053, -6.285, -10.183], [-8.35, -4.109, -8.68], [-8.325, -8.332, -8.669], [-4.275, -4.128, -8.634], [-8.27, -0.074, -8.658], [-10.468, -4.161, -7.318], [-6.313, -4.169, -7.242], [-10.398, -8.342, -7.265], [-2.046, -0.012, -7.322], [-10.444, -6.26, -5.909], [-6.263, -6.298, -5.907], [-6.26, -2.06, -5.886], [-2.086, -2.066, -5.914], [-8.351, -6.264, -4.326], [-4.176, -6.264, -4.326], [-4.176, -2.088, -4.326], [-8.351, -2.088, -4.326], [-8.351, -4.176, -2.748], [-4.176, -4.176, -2.748], [-4.176, 0.0, -2.748], [0.0, 0.0, -2.748], [-10.439, -4.176, -1.374], [-6.264, -4.176, -1.374], [-10.439, -8.351, -1.374], [-2.088, 0.0, -1.374], [-10.439, -6.264, 0.0], [-6.264, -6.264, 0.0], [-6.264, -2.088, 0.0], [-2.088, -2.088, 0.0], [-8.351, -6.264, 1.579], [-4.176, -6.264, 1.579], [-4.176, -2.088, 1.579], [-8.351, -2.088, 1.579], [-8.351, -4.176, 3.158], [-4.176, -4.176, 3.158], [-4.176, 0.0, 3.158], [0.0, 0.0, 3.158], [-10.439, -4.176, 4.531], [-6.264, -4.176, 4.531], [-10.439, -8.351, 4.531], [-2.088, 0.0, 4.531], [-10.44, -6.249, 5.965], [-6.271, -6.27, 5.909], [-6.242, -2.097, 5.775], [-2.076, -2.078, 5.91], [-8.212, -2.143, 7.459], [-4.267, -2.081, 7.47], [-4.248, -6.304, 7.675], [-8.326, -6.243, 7.597], [0.943, -0.193, 9.116], [-4.772, -0.022, 9.116], [-4.213, -4.065, 9.294], [-8.382, -4.159, 9.36], [-2.018, -2.204, 9.424], [-10.481, -5.878, 9.746], [-5.329, -7.058, 10.801], [-8.419, -1.439, 11.13], [-6.37, -4.189, 10.772], [-3.264, -0.576, 11.124], [-4.128, -3.138, 12.047], [-9.975, -8.519, 12.023], [-11.31, -5.889, 12.346], [-6.892, -2.554, 12.607], [-4.13, -8.062, 12.868], [-5.502, -5.342, 12.769], [-8.39, -4.746, 13.288], [-1.451, -1.968, 13.528], [-6.984, -7.494, 13.514], [-4.24, -1.376, 14.039], [-2.837, -4.19, 14.086], [-9.838, -6.921, 14.082], [-5.596, -3.608, 14.874], [-6.974, -0.839, 14.927], [-4.22, -6.387, 15.013], [-5.649, -8.636, 15.55], [-7.061, -5.832, 15.487], [-8.42, -3.078, 15.452], [-8.419, -8.072, 16.272], [-9.796, -5.268, 16.227], [-2.875, -2.477, 16.292], [-11.208, -7.51, 17.011], [-4.259, -4.7, 17.0], [-5.644, -1.94, 16.974], [-5.693, -6.957, 17.699], [-7.054, -4.153, 17.616], [-8.452, -1.385, 17.669], [-8.479, -6.405, 18.364], [-9.874, -3.596, 18.358], [-2.915, -0.817, 18.416], [-11.249, -5.823, 19.075], [-4.297, -3.031, 19.104], [-9.864, -8.626, 19.097], [-5.736, -5.268, 19.764], [-7.084, -2.471, 19.801], [-4.304, -8.067, 19.817]]}, "structure_relaxed_in_r2scan": {"lattice_angstrom": [[-8.351, 0.0, 0.0], [-4.176, -8.351, 0.0], [-0.771, -1.99, 37.604]], "species": ["Sc", "Sc", "Sc", "Ru", "Ru", "Ru", "Sc", "Sc", "Sc", "Ru", "Ru", "Ru", "As", "Sc", "Sc", "As", "Ga", "Ga", "As", "As", "Sc", "Ga", "Ga", "Ga", "Sc", "Sb", "Sb", "Sb", "Sb", "Ga", "Ga", "Ga", "Ga", "As", "As", "As", "As", "Ga", "Ga", "Ga", "Ga", "Sb", "Sb", "Sb", "Sb", "Ga", "Ga", "Ga", "Ga", "As", "As", "As", "As", "Ga", "Ga", "Ga", "Ga", "Sb", "Sb", "Sb", "Sb", "Ga", "Ga", "Ga", "Ga", "As", "As", "As", "As", "Ga", "Ga", "Ga", "Ga", "Sb", "Sb", "Sb", "Sb", "Ga", "Ga", "Ga", "Ga", "Sc", "Sc", "Sc", "As", "As", "As", "Sc", "Sc", "As", "Ru", "Ru", "Ru", "Sc", "Sc", "Sc", "Ru", "Ru", "Ru", "Sc", "Sc", "Sc", "Ru", "Ru", "Ru", "Sc", "Sc", "Sc", "Ru", "Ru", "Ru", "Sc", "Sc", "Sc", "Ru", "Ru", "Ru", "Sc", "Sc", "Sc", "Ru", "Ru", "Ru"], "cartesian_positions_angstrom": [[-7.73, -2.727, -17.229], [-4.948, -8.283, -17.15], [-6.382, -5.529, -17.11], [-2.096, -2.191, -16.23], [-9.131, -4.942, -16.221], [-7.71, -7.711, -16.232], [-3.667, -4.394, -15.883], [-4.947, -1.626, -15.749], [-10.502, -7.198, -15.718], [-7.734, -1.054, -15.03], [-6.36, -3.758, -14.961], [-4.898, -6.487, -14.693], [-8.743, -3.173, -14.56], [-1.979, -0.407, -14.26], [-7.69, -5.856, -14.093], [-8.702, -8.293, -13.657], [-10.552, -5.236, -13.723], [-2.913, -2.814, -13.609], [-12.062, -8.033, -13.148], [-5.036, -4.52, -13.133], [-6.295, -1.956, -12.747], [-5.991, -7.139, -11.905], [-10.156, -6.916, -11.913], [-2.232, -1.324, -11.559], [-2.296, -4.132, -11.095], [-8.265, -2.136, -10.39], [-8.155, -6.257, -10.304], [-4.485, -2.029, -10.266], [-4.097, -6.324, -10.171], [-8.372, -4.132, -8.674], [-8.343, -8.348, -8.64], [-4.287, -4.144, -8.645], [-8.283, -0.099, -8.649], [-10.485, -4.166, -7.309], [-6.319, -4.184, -7.243], [-10.415, -8.347, -7.244], [-2.055, -0.032, -7.306], [-10.449, -6.253, -5.912], [-6.26, -6.307, -5.915], [-6.261, -2.076, -5.893], [-2.089, -2.084, -5.915], [-8.351, -6.264, -4.326], [-4.176, -6.264, -4.326], [-4.176, -2.088, -4.326], [-8.351, -2.088, -4.326], [-8.351, -4.176, -2.748], [-4.176, -4.176, -2.748], [-4.176, 0.0, -2.748], [0.0, 0.0, -2.748], [-10.439, -4.176, -1.374], [-6.264, -4.176, -1.374], [-10.439, -8.351, -1.374], [-2.088, 0.0, -1.374], [-10.439, -6.264, 0.0], [-6.264, -6.264, 0.0], [-6.264, -2.088, 0.0], [-2.088, -2.088, 0.0], [-8.351, -6.264, 1.579], [-4.176, -6.264, 1.579], [-4.176, -2.088, 1.579], [-8.351, -2.088, 1.579], [-8.351, -4.176, 3.158], [-4.176, -4.176, 3.158], [-4.176, 0.0, 3.158], [0.0, 0.0, 3.158], [-10.439, -4.176, 4.531], [-6.264, -4.176, 4.531], [-10.439, -8.351, 4.531], [-2.088, 0.0, 4.531], [-10.461, -6.24, 5.992], [-6.265, -6.274, 5.908], [-6.253, -2.102, 5.779], [-2.056, -2.072, 5.907], [-8.226, -2.094, 7.46], [-4.246, -2.073, 7.436], [-4.269, -6.293, 7.665], [-8.313, -6.257, 7.57], [0.948, -0.156, 9.163], [-4.75, -0.042, 9.115], [-4.228, -4.053, 9.265], [-8.345, -4.137, 9.309], [-2.034, -2.261, 9.467], [-10.453, -5.856, 9.734], [-5.308, -7.081, 10.812], [-8.421, -1.432, 11.144], [-6.359, -4.226, 10.763], [-3.264, -0.6, 11.119], [-4.137, -3.17, 12.052], [-9.982, -8.504, 12.019], [-11.311, -5.896, 12.296], [-6.872, -2.57, 12.584], [-4.151, -8.076, 12.897], [-5.531, -5.359, 12.79], [-8.359, -4.744, 13.321], [-1.453, -1.97, 13.534], [-6.983, -7.504, 13.53], [-4.25, -1.389, 14.051], [-2.833, -4.21, 14.097], [-9.85, -6.927, 14.087], [-5.585, -3.617, 14.91], [-6.973, -0.852, 14.954], [-4.214, -6.393, 15.016], [-5.639, -8.645, 15.567], [-7.057, -5.843, 15.516], [-8.41, -3.08, 15.467], [-8.421, -8.076, 16.289], [-9.779, -5.275, 16.262], [-2.859, -2.484, 16.307], [-11.2, -7.517, 17.027], [-4.25, -4.705, 17.022], [-5.636, -1.946, 17.003], [-5.691, -6.959, 17.697], [-7.062, -4.161, 17.649], [-8.444, -1.389, 17.681], [-8.468, -6.402, 18.385], [-9.858, -3.599, 18.381], [-2.903, -0.821, 18.424], [-11.234, -5.818, 19.082], [-4.284, -3.036, 19.114], [-9.859, -8.626, 19.102], [-5.733, -5.265, 19.789], [-7.088, -2.485, 19.817], [-4.299, -8.063, 19.821]]}}], "notes_on_the_results": {"notes": ["in cells 1, 2 and 4 the two interfaces together are rich in the semiconductor's anions, as the search could choose among a face's endings and add atoms; a real contact with fewer to draw on could have another barrier", "at electron barriers under 0.19 eV the Fermi level is inside r²SCAN's own conduction band, whose electrons may hold the barrier up", "in 3 of its 4 cells the two crystals have mixed, so the interface isn't abrupt: the barrier there is that of the mixed layer found, and not of the contact's own crystal and face, and the interface energy includes the heat of that reaction, as far as this thin cell and short search let it go", "the search could add or remove atoms at the chemical potentials given, as if from a reservoir, and the interface energy includes what that gained; had the two crystals been their only source, with pure elements left over or the alloy's proportions shifted, the same cells would give 0.22 J/m², or less if those elements reacted in turn", "along (001) this ordered alloy is a stack of pure planes, and the search tried only three of each face's four endings, so which parent compound's layer meets the contact, and a surplus of up to a plane, may come from that limit or from only a slight preference"]}, "run_times": ["structure search with the learned potential PET-MAD, 4 runs (123 to 170 atoms): 477 to 921 s each on 16 vCPUs (AMD EPYC, Intel Xeon).", "r²SCAN relaxation in our DFT code, 4 runs (123 to 170 atoms): 125 to 473 s each on 16 vCPUs (AMD EPYC, Intel Xeon).", "r²SCAN single point in our DFT code (170 atoms): 851 s on 60 vCPUs (Intel Xeon).", "r²SCAN single point in our DFT code, 2 runs (143 to 161 atoms): 178 to 631 s each on 60 vCPUs (AMD EPYC, Intel Xeon).", "r²SCAN single point in our DFT code (123 atoms): 349 s on 16 vCPUs (AMD EPYC)."]}